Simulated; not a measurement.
{"formula": "CaLaMnTiO6", "space_group": "Pc", "property": "altermagnetism and spin splitting", "method": {"name": "r²SCAN+U (U = 1.7 eV on Mn and 1.4 eV on Ti)", "program": "dft", "known_error": "Its classing of a given order agreed with a second analysis for all 137 antiferromagnets in our tests, so it is as sure as the calculated order and structure."}, "notes": ["In the calculated order, spins are opposed in half of the Mn–Mn pairs at 5.44 Å and in half at 5.48 Å. The real crystal's pattern can be another.", "The remaining notes are on the crystal's structure and ground state.", "In our tests on oxides, the gap in r²SCAN with a U missed measured ones by 0.5 eV on average, and was about as often too wide as too narrow.", "r²SCAN+U can choose the wrong magnetic order, or give one to a crystal that really has none."], "structure": {"cell": {"a": 5.531, "b": 5.605, "c": 9.324, "beta": 125.78}, "sites": [["Ca", "2a", 0, 0.2035, 0], ["La", "2a", 0.4842, 0.2826, 0.4992], ["Mn", "2a", 0.7405, 0.2503, 0.2485], ["Ti", "2a", 0.2408, 0.2504, 0.7504], ["O", "2a", 0.0008, 0.4487, 0.7921], ["O", "2a", 0.0701, 0.0304, 0.2863], ["O", "2a", 0.3994, 0.4674, 0.207], ["O", "2a", 0.4787, 0.0432, 0.7113], ["O", "2a", 0.5762, 0.2668, 0.0046], ["O", "2a", 0.9146, 0.2292, 0.4936]], "relaxed_in": "r²SCAN+U (U = 1.7 eV on Mn and 1.4 eV on Ti)", "starting_structure": "a calculated one from the Materials Project"}, "values": {"is_altermagnet": false, "largest_spin_moment_within_a_sphere_μB": 3.28, "best_other_order_less_best_altermagnet_meV_per_magnetic_atom": -1.5}, "ground_state": {"method": "r²SCAN+U", "program": "dft", "energy_above_hull_meV_per_atom": 26, "magnetic_order": "antiferromagnetic"}, "notes_on_the_results": {"notes": ["It isn't an altermagnet, since a translation takes one spin's atoms to the other's, which makes the two spins' bands the same at every k-point. Of the orders that were searched, the best altermagnet lies 1.5 meV per Mn higher."]}}